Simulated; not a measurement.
{"formula": "C14H12CdN4OS2", "space_group": "C2/c", "property": "orbital make-up of the electronic states", "method": {"name": "r²SCAN+rVV10, with Löwdin's projections of the states", "program": "our DFT code", "known_error": "In our tests on 61 crystals, our DFT code and VASP agreed within 0.05 eV on a centre and 1 point on a share nine times in ten, but another choice of orbitals often changes a share by 10 to 60% of itself, and typically moves a centre by 0.1 eV, or by 0.3 for an early metal's d and 0.7 for a metal's p."}, "notes": ["Our DFT code projects the states on free atoms' orbitals, made orthogonal by Löwdin's method, and our own script averages over energy, so counts and shares are approximate.", "A shell's centre is the mean energy of the middle 80% of its filled states, over all its element's atoms, and its marks are the means around their 10% and 90% points. Its count includes its share of the bonds, so a formally empty shell has one too.", "In our tests against measurement (in arXiv:1505.05245 and arXiv:2007.11150), r²SCAN put the d states of Zn and Cd 1.6 to 3.2 eV too high.", "Energies are from the valence-band top, and states are counted down to −12 eV, or −17 for Cd 4d. A shell may have gaps between its marks, so its centre is a mean and needn't be a level. Weight in a distant band can pull a mark far out, and the centre too.", "The shares of the highest filled and the lowest empty state are means over any states that are degenerate with them. Those within 0.3 eV can differ, since a flatter band nearby can outweigh that state.", "The rest of the states lies in shells that aren't named, such as most elements' outer s, or in no orbital, as between the atoms. Most metals' empty p shells aren't projected on, so their neighbours' counts and shares take in part of that weight.", "The remaining notes are on the crystal's structure and ground state.", "The gap in r²SCAN+rVV10 is typically 20 to 30% too narrow, by our tests."], "caution": "Some of these results are doubtful; see the notes after them.", "structure": {"cell": {"a": 9.447, "b": 7.856, "c": 20.159, "beta": 92.8}, "sites": [["Cd", "4a", 0, 0, 0], ["C", "8f", 0.0629, 0.4491, 0.329], ["C", "8f", 0.1021, 0.3212, 0.2858], ["C", "8f", 0.1467, 0.386, 0.5391], ["C", "8f", 0.1527, 0.1314, 0.6829], ["C", "8f", 0.1665, 0.4633, 0.8663], ["C", "8f", 0.1906, 0, 0.1409], ["C", "8f", 0.2438, 0.2782, 0.2806], ["O", "4e", 0, 0.2276, 0.25], ["N", "8f", 0.0685, 0.2758, 0.5235], ["N", "8f", 0.0847, 0.094, 0.1047], ["H", "8f", 0.0059, 0.1023, 0.3704], ["H", "8f", 0.0482, 0.4798, 0.1665], ["H", "8f", 0.0415, 0.1614, 0.6878], ["H", "8f", 0.1177, 0.2146, 0.0943], ["H", "8f", 0.1357, 0.3664, 0.901], ["H", "8f", 0.2277, 0.3237, 0.7524], ["S", "8f", 0.2506, 0.4563, 0.0624]], "relaxed_in": "r²SCAN+rVV10", "starting_structure": "a measured one from the Crystallography Open Database"}, "values": {"filled_shells": {"Cd 4d": {"electrons_per_atom": 10.0, "centre_eV": -7.56, "lower_mark_eV": -8.4, "upper_mark_eV": -5.9}, "C 2p": {"electrons_per_atom": 2.7, "centre_eV": -5.14, "lower_mark_eV": -9.8, "upper_mark_eV": -1.4}, "O 2p": {"electrons_per_atom": 4.4, "centre_eV": -5.27, "lower_mark_eV": -10.0, "upper_mark_eV": -1.6}, "N 2p": {"electrons_per_atom": 3.9, "centre_eV": -5.05, "lower_mark_eV": -8.7, "upper_mark_eV": -1.1}, "H 1s": {"electrons_per_atom": 0.6, "centre_eV": -6.69, "lower_mark_eV": -10.2, "upper_mark_eV": -3.8}, "S 3p": {"electrons_per_atom": 4.4, "centre_eV": -2.6, "lower_mark_eV": -6.7, "upper_mark_eV": -0.8}}, "shares_within_0.3_eV_of_the_valence_band_top_percent": {"C 2p": 60, "N 2p": 17, "O 2p": 12, "S 3p": 6, "Cd 4d": 1, "H 1s": 1, "the rest": 4}, "shares_within_0.3_eV_of_the_conduction_band_bottom_percent": {"C 2p": 87, "N 2p": 1, "H 1s": 1, "the rest": 11}, "shares_of_the_highest_filled_state_percent": {"C 2p": 56, "N 2p": 19, "O 2p": 10, "S 3p": 10, "Cd 4d": 1, "the rest": 4}, "shares_of_the_lowest_empty_state_percent": {"C 2p": 87, "H 1s": 1, "N 2p": 1, "S 3p": 1, "the rest": 10}}, "ground_state": {"method": "r²SCAN+rVV10", "program": "our DFT code", "energy_above_hull_meV_per_atom": 228, "magnetic_order": "none"}, "notes_on_the_results": {"notes": ["What a shell has below the lowest energy that is counted, as in the 2s bands of N, O and F, is left out, so its count can be short. That limit may run through a band here, so the marks and centres of O 2p and H 1s may depend on it.", "The remaining notes are on the crystal's structure and ground state.", "Its volume ends 5% smaller than in the measured structure from which it began."]}, "run_times": {"this_property": ["Our DFT code, r²SCAN+rVV10 single point with density of states (68 atoms, 48 k-points, 243-point k-mesh for the density of states): 2.0 min on 16 vCPUs (AMD EPYC)."]}}